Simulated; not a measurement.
{"formula": "TcP3", "space_group": "Pnma", "property": "relaxed structure and formation energy", "method": {"name": "r²SCAN", "program": "dft", "known_error": "On compounds other than oxides and halides in our tests, it missed measured formation enthalpies by 0.06 eV per atom and volumes by 1.6% on average. Its competing phases and elements may have used any of our builds. Put on one zero, their energies agreed within 0.13 meV per atom in nine of ten, but about one magnetic run in fifty ended in another state."}, "notes": ["A learned potential took the relaxation's first steps, and DFT finished it. No distortion of lower symmetry was looked for, except any that an order of spins or orbitals brings, so the crystal may be unstable against one.", "The hull is built from a list of measured and predicted phases of these elements, in the same method. Most of those were relaxed by a learned potential and then loosely by DFT, which in a few left the potential's cell as it was.", "In our tests the cohesive energies of 22 transition metals missed by 0.4 eV per atom on average, and a compound carries its elements' errors in proportion.", "The density takes Tc's mass number as 98.", "A label such as P1 counts that element's sites, in the structure's order.", "The formation energy is relative to hcp Tc and black P (measured enthalpies usually start from red P or else from white P, which lies higher).", "Technetium has no stable isotope, so this crystal is radioactive."], "caution": "Some of these results are doubtful; see the notes after them.", "structure": {"cell": {"a": 15.386, "b": 3.118, "c": 5.14}, "sites": [["Tc", "4c", 0.1504, 0.25, 0.1501], ["P", "4c", 0.0127, 0.25, 0.3531], ["P", "4c", 0.2934, 0.25, 0.9788], ["P", "4c", 0.3817, 0.25, 0.322]], "relaxed_in": "r²SCAN", "before_relaxation": {"source": "a calculated one from the Materials Project", "space_group": "Pnma", "cell": {"a": 15.364, "b": 3.117, "c": 5.133}, "sites": [["Tc", "4c", 0.1503, 0.25, 0.1489], ["P", "4c", 0.0125, 0.25, 0.3534], ["P", "4c", 0.2933, 0.25, 0.9779], ["P", "4c", 0.3816, 0.25, 0.3207]]}}, "values": {"formation_energy_eV_per_atom": -0.526, "energy_above_hull_meV_per_atom": 0, "cohesive_energy_eV_per_atom": 4.63, "band_gap_eV": 0.51, "gap_is_direct": true, "least_direct_gap_eV": 0.51, "density_g_per_cm3": 5.14, "volume_Å3_per_atom": 15.41, "magnetic_order": "none", "dimensions_of_bonding": 3, "is_polar": false, "nearest_neighbours_Å": {"P–P": 2.21, "Tc–P": 2.35}, "neighbours": {"Tc": "6 P at 2.35 to 2.46 Å and 2 Tc at 3.12 Å [TcP₆ octahedron, angles 79 to 98°]", "P1": "3 P at 2.21 Å and 1 Tc at 2.36 Å", "P2": "1 P at 2.23 Å and 3 Tc (1 at 2.37 and 2 at 2.46 Å)", "P3": "2 P at 2.21 and 2.23 Å and 2 Tc at 2.35 Å"}, "lowest_mixture_of_other_formulas": [{"formula": "Tc2P5", "space_group": "P-1", "share_of_atoms": 0.583, "formation_energy_eV_per_atom": -0.546, "structure_is_by_analogy": true}, {"formula": "TcP4", "space_group": "Pbca", "share_of_atoms": 0.417, "formation_energy_eV_per_atom": -0.491, "structure_is_from": "the Materials Project"}], "energy_above_that_mixture_meV_per_atom": -3}, "notes_on_the_results": {"notes": ["With a gap as narrow as this crystal's, r²SCAN can put the wrong valley lowest, as it does in Ge.", "Through its 6 P, Tc shares edges with 2 Tc, and corners with 4 Tc (Tc–P–Tc 126°).", "Learned potentials relaxed some other structures of this formula and put them higher, and DFT didn't calculate them, so one may still be lower. The nearest is in space group P-1, and is estimated to lie about 50 meV per atom higher.", "The relaxed crystal is itself among the listed phases, one from the Materials Project, and the Materials Project or the COD lists a sample in its space group.", "No moments survive from a start with parallel spins.", "The band gap is direct, at Γ. The conduction bands are as low at a point near k = (0, 0.08, 0), to within 0.01 eV. Here k is in the reciprocal axes of the conventional cell.", "At its size, the gap in r²SCAN is typically 20 to 40% too narrow, by our tests, and can be under half the real one."]}, "run_times": {"relaxation_and_ground_state": ["r²SCAN single point, 2 runs (16 atoms): 11 s (40 k-points, spin-polarised) and 20 s (144 k-points) on 4 vCPUs.", "r²SCAN relaxation (16 atoms, 80 k-points, 8 steps): 6 s on 16 vCPUs (AMD EPYC).", "r²SCAN single point with band energies, 3 runs (16 atoms, 100 k-points): from 11 s (bands at 21 k-points) to 20 s (bands at 130 k-points) on 4 vCPUs, summing to 45 s.", "Together these used 6.7 vCPU-minutes."]}}